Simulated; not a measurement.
{"formula": "SrCaAu6", "space_group": "Pm-3", "property": "Bader charges", "method": {"name": "r²SCAN, with Bader's analysis of the density", "program": "our DFT code", "known_error": "In our tests on over 100 crystals, our DFT code's and VASP's mean charges of an element differed by 0.01 e in the median, and by about 0.3 e at most, in perchlorates, where our DFT code's match a calculation with all the electrons."}, "notes": ["A Bader charge is not an oxidation state: in a salt it's usually smaller, and in an alloy it also counts how the atoms share the space.", "Our own script averages the atoms' charges, and gives any maximum of the density on a bond between two like atoms of a non-metal or metalloid to those atoms.", "Electrons between the atoms, as in an electride, count as an atom's unless the density has a maximum there.", "The values leave out spin–orbit coupling."], "structure": {"cell": {"a": 5.544}, "sites": [["Sr", "1a", 0, 0, 0], ["Ca", "1b", 0.5, 0.5, 0.5], ["Au", "6f", 0.2526, 0, 0.5]], "relaxed_in": "r²SCAN", "starting_structure": "a calculated one from the Alexandria database"}, "values": {"mean_charges_e": {"Sr": 1.4, "Ca": 1.45, "Au": -0.47}, "mean_basin_volumes_Å3": {"Sr": 15.6, "Ca": 12.4, "Au": 23.7}}, "ground_state": {"method": "r²SCAN", "program": "our DFT code", "energy_above_hull_meV_per_atom": 104, "magnetic_order": "none"}, "run_times": {"this_property": ["Our DFT code, r²SCAN single point with Bader charges (8 atoms, 500 k-points): 23 s on 4 vCPUs (Intel Xeon)."]}}